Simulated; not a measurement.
{"formula": "Y3MnB7", "space_group": "Cmcm", "property": "magnetic ground state among collinear orders", "method": {"name": "r²SCAN", "program": "dft", "known_error": "On metals of V to Ni other than oxides and halides in our tests, it told rightly whether a magnet has a net moment or is an antiferromagnet in 82 of 96, made strong magnets' net moments 14% too large on average, and gave moments to 13 of 22 that have no magnetic order."}, "notes": ["The moments are spins alone, and a site's is that within a sphere whose radius is about 0.4 of its atom's shortest bond.", "A label such as Y2 counts that element's sites, in the structure's order.", "r²SCAN can give a metal moments that are too large, or that the real one lacks, and can choose the wrong order."], "caution": "Some of these results are doubtful; see the notes after them.", "structure": {"cell": {"a": 3.418, "b": 15.795, "c": 9.35}, "sites": [["Y", "4c", 0, 0.2432, 0.25], ["Y", "8f", 0, 0.1054, 0.5604], ["Mn", "4c", 0, 0.0542, 0.25], ["B", "4c", 0, 0.4599, 0.25], ["B", "8f", 0, 0.2725, 0.5336], ["B", "8f", 0, 0.3694, 0.6522], ["B", "8f", 0, 0.4785, 0.5978]], "relaxed_in": "r²SCAN", "starting_structure": "a calculated one from the Materials Project"}, "values": {"magnetic_order": "antiferromagnetic", "kind_of_order_is_decided_in_this_method": true, "net_moment_μB_per_formula_unit": 0.0, "site_moments_μB": {"Y2": [0.08, -0.08], "Mn": [1.68, -1.68]}, "list_of_orders": [{"order": "the ground state's order (spins opposed in none of the Mn–Mn pairs at 3.42 Å, none at 4.98 Å and all at 7.95 Å)", "energy_meV_per_magnetic_atom": -7.7}, {"order": "parallel spins", "energy_meV_per_magnetic_atom": 0}, {"order": "spins opposed in none of the Mn–Mn pairs at 3.42 Å, all at 4.98 Å and all at 7.95 Å", "energy_meV_per_magnetic_atom": 2.2}, {"order": "spins opposed in none of the Mn–Mn pairs at 3.42 Å, half at 4.98 Å and half at 7.95 Å", "energy_meV_per_magnetic_atom": 6.3}, {"order": "spins opposed in all of the Mn–Mn pairs at 3.42 Å, none at 4.98 Å and half at 7.95 Å (1.2 μB on Mn)", "energy_meV_per_magnetic_atom": 102}]}, "ground_state": {"method": "r²SCAN", "program": "dft", "energy_above_hull_meV_per_atom": 0}, "notes_on_the_results": {"notes": ["By their coarse meshes of k-points, the list's energies can be several meV off.", "Spins are parallel out to 6.84 Å, and opposed in all of the Mn–Mn pairs at 7.94 Å and in all at 8.08 Å. The spins form (010) layers 1.7 to 6.2 Å apart, two up and two down.", "This is the lowest state found from 16 collinear starts. The list's distances and energies, per Mn, are from rougher runs with fewer k-points, on the structure relaxed from parallel spins. With the two compared states relaxed and with the full k-points, this state lies 7.3 meV per Mn below parallel spins. The list leaves out further states, from +13.1 up."]}}